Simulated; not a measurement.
{"formula": "K2ZrF6", "space_group": "Cmcm", "property": "large polarons", "method": {"name": "r²SCAN, by Fröhlich's model and Feynman's solution of it, from the band masses, the Born charges and the vibrations at Γ", "program": "dft", "known_error": "In our tests on six simple semiconductors and halides, the electrons' coupling lay within 20% of the value that follows from measurements in five (listed by Devreese, arXiv:cond-mat/0004497) and was half of it in CuCl (whose measured phonon we took from memory), and holes, edges of d or f bands and compounds of Pb, Bi or Po weren't tested."}, "notes": ["Here k is in the reciprocal vectors of the cell that is given.", "The remaining notes are on the crystal's structure and ground state.", "A measured crystal that otherwise matches it is reported with a distortion to a lower symmetry, which the calculated one lacks.", "The gap of a halide in r²SCAN is typically 25 to 35% too narrow, by our tests."], "caution": "Some of these results are doubtful; see the notes after them.", "values": {"electron_frohlich_coupling": null, "electron_polaron_binding_meV": null, "electron_polaron_mass_m_e": null, "hole_frohlich_coupling": null, "hole_polaron_binding_meV": null, "hole_polaron_mass_m_e": null, "mean_longitudinal_polar_phonon_meV": null}, "structure": {"cell": {"a": 6.569, "b": 11.459, "c": 6.872}, "sites": [["K", "8f", 0, 0.1553, -0.0001], ["Zr", "4c", 0, 0.5521, 0.25], ["F", "8f", 0, 0.3996, 0.0476], ["F", "8g", 0.1905, 0.6995, 0.25], ["F", "8g", 0.2071, 0.9917, 0.25]], "relaxed_in": "r²SCAN", "starting_structure": "a calculated one from the Materials Project"}, "ground_state": {"method": "r²SCAN", "program": "dft", "energy_above_hull_meV_per_atom": 0, "magnetic_order": "none"}, "notes_on_the_results": {"notes": ["A vibration at Γ is imaginary, at 36i cm⁻¹, so the crystal would distort. That vibration's kinetic energy is 81% F and 19% K.", "ε∞ is 2.25. What follows is for the undistorted crystal, and leaves out any vibration that stays imaginary with the long wave's own field. By the others, 1/ε∞ − 1/ε₀, as a mean over directions, is 0.319. The longitudinal polar modes that screen most lie between 21 and 68 meV. One mean stands for them only roughly. Of all this, only ε∞ counts as a value.", "Electrons, at the zone-boundary point k = (0.5, 0.5, 0): their bands are flat in some direction, so they have no mass, and the model doesn't apply.", "Holes, at the zone-boundary point k = (0, 1, 0.5): their bands are flat in some direction, so they have no mass, and the model doesn't apply."]}, "run_times": {"this_property": ["r²SCAN DFPT Γ-point phonons, permittivity and Born charges with their ground state (18 atoms, 36 k-points, further k-points of its own for the field's response): 17 s on 16 vCPUs (AMD EPYC).", "r²SCAN single point with band energies, 2 runs (18 atoms, 36 k-points): 8 s (bands at 56 k-points) and 15 s (bands at 91 k-points) on 16 vCPUs (Intel Xeon).", "r²SCAN single point with band energies, 4 runs (18 atoms, 36 k-points): from 15 s (bands at 6 k-points) to 18 s (bands at 8 k-points) on 4 vCPUs (Intel Xeon), summing to 66 s.", "Together these used 15 vCPU-minutes."]}}